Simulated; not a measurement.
{"formula": "Ti8C3N3S2", "space_group": "P-3m1", "property": "orbital make-up of the electronic states", "method": {"name": "r²SCAN, with Löwdin's projections of the states", "program": "our DFT code", "known_error": "In our tests on 61 crystals, our DFT code and VASP agreed within 0.05 eV on a centre and 1 point on a share nine times in ten, but another choice of orbitals often changes a share by 10 to 60% of itself, and typically moves a centre by 0.1 eV, or by 0.3 for an early metal's d and 0.7 for a metal's p."}, "notes": ["Our DFT code projects the states on free atoms' orbitals, made orthogonal by Löwdin's method, and our own script averages over energy, so counts and shares are approximate.", "A shell's centre is the mean energy of the middle 80% of its filled states, over all its element's atoms, and its marks are the means around their 10% and 90% points. Its count includes its share of the bonds, so a formally empty shell has one too.", "What a shell has below the lowest energy that is counted, as in the 2s bands of N, O and F, is left out, so its count can be short.", "Energies are from the Fermi level, and states are counted down to −12 eV. A shell may have gaps between its marks, so its centre is a mean and needn't be a level. Weight in a distant band can pull a mark far out, and the centre too.", "Densities of states are of both spins, and are converged to about 5%, except beside narrow peaks and in dips. Those at the Fermi level are averaged over about 0.1 eV, so beside a steep edge they take in its tail.", "The rest of the states lies in shells that aren't named, such as most elements' outer s, or in no orbital, as between the atoms. Most metals' empty p shells aren't projected on, so their neighbours' counts and shares take in part of that weight."], "values": {"filled_shells": {"Ti 3d": {"electrons_per_atom": 2.7, "centre_eV": -3.52, "lower_mark_eV": -7.2, "upper_mark_eV": -0.6}, "C 2p": {"electrons_per_atom": 3.3, "centre_eV": -3.67, "lower_mark_eV": -5.3, "upper_mark_eV": -2.3}, "N 2p": {"electrons_per_atom": 4.2, "centre_eV": -5.46, "lower_mark_eV": -7.0, "upper_mark_eV": -3.8}, "S 3p": {"electrons_per_atom": 4.6, "centre_eV": -5.45, "lower_mark_eV": -7.5, "upper_mark_eV": -3.0}}, "states_at_the_fermi_level_per_eV_per_atom": 0.29, "mean_states_per_eV_per_atom_in_ranges_from_the_fermi_level": {"−1.5 to 0 eV": 0.25, "−0.3 to 0 eV": 0.25, "0 to 0.3 eV": 0.36, "0 to 1.5 eV": 0.64}, "shares_at_the_fermi_level_percent": {"Ti 3d": 87, "C 2p": 4, "N 2p": 4, "S 3p": 2, "the rest": 4}, "states_at_the_fermi_level_per_eV_per_atom_of_its_element": {"Ti 3d": 0.51, "C 2p": 0.061, "N 2p": 0.059, "S 3p": 0.051}}, "structure": {"cell": {"a": 3.108, "c": 21.03}, "sites": [["Ti", "2c", 0, 0, 0.1702], ["Ti", "2c", 0, 0, 0.3342], ["Ti", "2d", "1/3", "2/3", 0.0569], ["Ti", "2d", "1/3", "2/3", 0.441], ["C", "1a", 0, 0, 0], ["C", "2d", "1/3", "2/3", 0.8806], ["N", "1b", 0, 0, 0.5], ["N", "2d", "1/3", "2/3", 0.6131], ["S", "2d", "1/3", "2/3", 0.2533]], "relaxed_in": "r²SCAN", "starting_structure": "a calculated one from the Open Quantum Materials Database"}, "ground_state": {"method": "r²SCAN", "program": "our DFT code", "energy_above_hull_meV_per_atom": 73, "magnetic_order": "none"}, "notes_on_the_results": {"notes": ["Within 1.5 eV of the Fermi level the density of states, per eV and atom and averaged over about 0.1 eV, is highest (1.18) at the upper end of that range. Within 1.5 eV of the Fermi level it is lowest (0.14) at the lower end of that range."]}, "run_times": {"this_property": ["Our DFT code, r²SCAN single point with density of states (16 atoms, 507 k-points, 2,304-point k-mesh for the density of states): 20 s on 16 vCPUs (AMD EPYC)."]}}